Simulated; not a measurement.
{"material": "amorphous SiO₂/largely crystalline HfO₂ with an oxide layer of B, at 3.6×10¹⁴ cations/cm²", "family": "thinner and thicker dipole layers between amorphous silica and largely crystalline hafnia", "design": {"dopant": "B", "codopant": null, "share": 50, "cations": 4}, "added_cations_1e14_per_cm2": {"B": 3.63}, "method": "Learned potentials made this structure. NEP89 quenched the two films, and PET-MAD relaxed them, and then, with every mass set to 25 u, melted the middle of the stack at 5000 K, held it at 3200 K for 4.5 ps, cooled it to 1400 K in 9 ps and then to 100 K, and relaxed it. r²SCAN at 500 eV (PAW, Γ point, dipole correction) then relaxed it for up to 12 steps, towards 0.12 eV/Å. Atoms tagged 0 stayed where the potentials put them, and those tagged 2 moved as one body. The undoped stacks' and crystalline oxides' values were calculated beforehand in the DFT code, with the same PAW files. A threshold shift is the vacuum step of a blank, which is the same stack with a layer of HfO₂, less this stack's. The blank's layer has as many cations as this one. What HSE06 adds to the blank is taken from a blank with eight. No cell was tested for whether bonds still join the silica to the hafnia.", "check_against_measurements": "At this dose the method failed its check. With La, Al and Y, mean shifts from the blank were 0.165 V off, where predicting no shift gives 0.166, though the three came out in the measured order. From the stack with no layer, which wasn't the check's zero, they were 0.05 V off. The measured values were interpolated or scaled from other doses, and the other elements and quantities are unchecked at this one. No measured shift was compared for B.", "limits": "There is no silicon channel, gate metal or fixed charge, and the layer was put at the interface by hand. The potentials have no explicit long-range electrostatics. PET-MAD's energies favour large dipoles more than r²SCAN's do, so it probably exaggerates differences between layers. The slab's free faces can set its gap. The melt's height is fixed by an assumed volume for each oxide, which the added thickness mostly repeats.", "note": "This is one small glass. Its step scatters from glass to glass by 0.6 to 1.2 V, depending on the layer, so only the mean of many is a prediction. A state's shares are as the DFT code divides it among the atoms, and another division would give other shares.", "zero_of_the_shifts": "The blank only adds HfO₂ to HfO₂, which should shift nothing, yet its vacuum step lies 0.21 ± 0.05 V from that of the stack with no layer, for an unknown cause. So the zero of these shifts is unsure by about that much, and those from the blank were mostly more negative than the measured ones. This layer's mean shift is negative from the blank and positive from the stack with no layer, so the calculation doesn't show which way it moves a threshold.", "threshold_shift_of_all_cells_V": {"mean": -0.098, "standard_error": 0.08, "cells": 127, "mean_from_the_stack_with_no_layer": 0.111}, "r2SCAN": {"vacuum_step_hafnia_less_silica_eV": -2.412, "slab_gap_eV": 4.196, "highest_filled_state_shares": {"Si": 0.01, "O": 0.95, "Hf": 0.04, "B": 0.0}, "lowest_empty_state_shares": {"Si": 0.0, "O": 0.4, "Hf": 0.6, "B": 0.0}, "threshold_shift_V": 0.196, "largest_force_left_eV_per_angstrom": 0.1, "dopants": {"B": {"effective_coordination_number": 3.16, "oxygen_bond_angstrom": 1.39, "share_of_its_oxygens_on_Si": 0.33, "share_of_its_oxygens_on_Hf": 0.75}}, "Si_O_Si_bridges": 42, "oxygens_on_one_Si": 12, "O_O_bonds": 0}, "structure_from_the_learned_potentials": {"cell_angstrom": [10.5, 10.5, 28.0], "elements": "Si O Si Si Si O O Si O O Si O O O O O Si O Si O O O O Si O Si Si O O O O Si O O O Si Si Si O O O Si Si Si Si O Si O O O O O O Si O O Si O O O O O O O O O Si O O Si O O Hf Hf O O O O Hf O Hf O O O O O O O Hf O O O O Hf Hf O O O Hf Hf O O Hf Hf O O O Hf O O O O O O O Hf Hf O Hf O O O O O O O O Hf O Hf O Hf Hf O O Hf O Hf O Hf O Hf Hf O O O O B O O B O B B", "tags": "0001010000011000011101010110001101000011101101101010110000110100111010112122212111221112112122221221222122112211222122111122111212112112212211111111111111", "positions_angstrom": [[4.517, 4.554, 6.393], [3.075, 4.313, 7.087], [4.161, 9.939, 6.41], [5.389, 9.996, 11.219], [8.043, 7.101, 6.476], [4.407, 0.515, 10.402], [4.951, 3.144, 5.737], [3.866, 0.668, 8.891], [1.1, 3.578, 8.753], [8.564, 9.489, 8.842], [5.426, 1.963, 6.754], [9.558, 10.199, 11.318], [0.738, 4.782, 12.57], [9.339, 2.092, 8.482], [1.422, 2.11, 6.646], [8.844, 5.83, 5.88], [1.598, 0.598, 7.227], [4.455, 6.155, 12.15], [4.776, 0.189, 14.275], [6.939, 10.319, 10.834], [9.036, 8.365, 6.538], [6.81, 3.291, 15.073], [6.899, 2.22, 7.319], [9.767, 4.24, 12.051], [2.257, 0.732, 8.705], [4.434, 6.996, 10.769], [8.322, 9.55, 10.443], [7.51, 6.721, 7.974], [4.508, 1.939, 8.108], [8.569, 0.456, 6.585], [1.579, 9.435, 11.308], [9.12, 7.077, 11.574], [5.689, 4.797, 7.5], [0.101, 7.3, 10.889], [2.621, 10.382, 6.191], [6.006, 6.187, 8.272], [9.541, 4.578, 6.595], [8.461, 1.982, 7.1], [2.84, 7.226, 10.39], [5.414, 6.14, 9.781], [8.085, 7.969, 10.735], [9.264, 9.726, 7.374], [4.325, 6.039, 13.75], [1.599, 7.802, 11.295], [1.624, 3.633, 7.2], [0.924, 1.206, 12.756], [0.455, 10.254, 12.196], [5.227, 0.574, 5.939], [5.071, 8.465, 10.873], [0.638, 4.596, 6.336], [9.047, 3.392, 13.202], [5.017, 7.252, 7.552], [8.861, 7.578, 13.087], [0.496, 9.418, 15.151], [9.304, 4.631, 8.229], [4.519, 5.859, 5.402], [5.155, 7.275, 5.925], [0.322, 10.137, 7.419], [4.881, 7.591, 16.762], [3.406, 1.006, 14.422], [6.736, 7.377, 5.541], [6.923, 8.243, 15.647], [4.384, 8.617, 5.504], [4.37, 9.854, 8.05], [8.832, 5.492, 11.578], [9.894, 3.37, 10.696], [1.346, 5.909, 13.608], [8.979, 3.137, 6.078], [1.801, 7.236, 12.795], [10.008, 3.449, 9.114], [2.835, 5.478, 14.167], [0.353, 9.344, 13.547], [3.692, 2.862, 21.077], [0.803, 3.958, 17.12], [8.935, 1.451, 20.592], [3.694, 1.49, 22.552], [1.944, 3.98, 20.775], [3.941, 0.229, 17.931], [0.193, 2.865, 21.073], [7.245, 2.562, 18.955], [5.504, 1.542, 18.419], [1.506, 10.006, 18.05], [5.44, 1.451, 20.591], [3.689, 6.749, 22.523], [6.026, 1.165, 14.635], [2.121, 2.417, 16.746], [5.082, 10.163, 12.798], [1.947, 9.236, 20.763], [5.372, 6.476, 18.487], [5.356, 2.332, 16.629], [7.192, 4.31, 22.596], [0.133, 6.223, 14.658], [3.688, 4.307, 22.598], [0.195, 8.12, 21.044], [5.44, 5.458, 22.161], [8.94, 3.977, 20.781], [9.615, 9.967, 18.192], [3.698, 9.546, 22.582], [8.945, 0.195, 22.169], [8.851, 7.077, 14.943], [5.44, 3.978, 20.786], [0.194, 4.31, 22.59], [7.195, 8.116, 21.048], [3.353, 9.058, 17.029], [0.191, 6.75, 22.515], [5.438, 6.705, 20.569], [0.247, 2.358, 18.71], [8.832, 5.709, 18.527], [5.449, 9.234, 20.766], [1.944, 6.709, 20.565], [3.43, 7.999, 18.777], [4.994, 7.359, 14.369], [7.189, 1.492, 22.553], [0.196, 9.547, 22.582], [0.194, 1.491, 22.543], [8.807, 1.46, 18.274], [3.696, 8.117, 21.045], [7.189, 6.75, 22.524], [8.918, 3.444, 15.19], [3.758, 5.411, 18.725], [1.86, 5.527, 16.787], [7.653, 5.361, 14.813], [8.936, 6.706, 20.566], [7.199, 9.546, 22.587], [6.9, 5.274, 18.398], [3.774, 2.546, 19.016], [0.645, 0.483, 15.528], [1.944, 5.458, 22.154], [9.288, 4.403, 16.97], [7.189, 2.863, 21.079], [0.422, 8.056, 18.845], [7.917, 8.911, 17.341], [8.942, 5.457, 22.156], [0.342, 5.179, 18.857], [8.855, 7.045, 17.144], [5.447, 0.195, 22.17], [1.948, 1.453, 20.59], [1.602, 1.818, 14.563], [8.944, 9.235, 20.764], [1.947, 0.196, 22.168], [7.086, 0.189, 17.927], [2.216, 1.409, 18.431], [2.033, 6.368, 18.539], [0.454, 3.423, 15.129], [4.75, 9.482, 15.421], [7.024, 7.988, 18.866], [5.284, 4.819, 14.27], [5.995, 2.216, 15.476], [8.793, 1.854, 16.366], [9.545, 8.897, 15.699], [6.52, 4.606, 14.696], [1.807, 8.666, 15.793], [0.35, 9.329, 18.343], [5.476, 8.075, 15.487]]}, "structure_after_r2SCAN": {"cell_angstrom": [10.5, 10.5, 28.0], "elements": "Si O Si Si Si O O Si O O Si O O O O O Si O Si O O O O Si O Si Si O O O O Si O O O Si Si Si O O O Si Si Si Si O Si O O O O O O Si O O Si O O O O O O O O O Si O O Si O O Hf Hf O O O O Hf O Hf O O O O O O O Hf O O O O Hf Hf O O O Hf Hf O O Hf Hf O O O Hf O O O O O O O Hf Hf O Hf O O O O O O O O Hf O Hf O Hf Hf O O Hf O Hf O Hf O Hf Hf O O O O B O O B O B B", "tags": "0001010000011000011101010110001101000011101101101010110000110100111010112122212111221112112122221221222122112211222122111122111212112112212211111111111111", "positions_angstrom": [[4.517, 4.554, 6.393], [3.075, 4.313, 7.087], [4.161, 9.939, 6.41], [5.378, 9.941, 11.189], [8.043, 7.101, 6.476], [4.409, 0.491, 10.403], [4.951, 3.144, 5.737], [3.866, 0.668, 8.891], [1.1, 3.578, 8.753], [8.564, 9.489, 8.842], [5.426, 1.963, 6.754], [9.555, 10.112, 11.332], [0.766, 4.693, 12.539], [9.339, 2.092, 8.482], [1.422, 2.11, 6.646], [8.844, 5.83, 5.88], [1.598, 0.598, 7.227], [4.453, 6.103, 12.11], [4.806, 0.044, 14.263], [6.933, 10.256, 10.834], [9.036, 8.365, 6.538], [6.843, 3.143, 14.983], [6.899, 2.22, 7.319], [9.781, 4.179, 12.038], [2.257, 0.732, 8.705], [4.423, 6.944, 10.734], [8.318, 9.496, 10.437], [7.51, 6.721, 7.974], [4.508, 1.939, 8.108], [8.569, 0.456, 6.585], [1.586, 9.345, 11.286], [9.124, 7.014, 11.543], [5.689, 4.797, 7.5], [0.101, 7.224, 10.855], [2.621, 10.382, 6.191], [6.006, 6.187, 8.272], [9.541, 4.578, 6.595], [8.461, 1.982, 7.1], [2.831, 7.143, 10.348], [5.424, 6.098, 9.775], [8.085, 7.909, 10.714], [9.264, 9.726, 7.374], [4.363, 5.911, 13.696], [1.6, 7.713, 11.259], [1.624, 3.633, 7.2], [0.951, 1.1, 12.748], [0.465, 10.154, 12.18], [5.227, 0.574, 5.939], [5.039, 8.422, 10.82], [0.638, 4.596, 6.336], [9.069, 3.33, 13.191], [5.017, 7.252, 7.552], [8.887, 7.501, 13.066], [0.532, 9.289, 15.124], [9.304, 4.631, 8.229], [4.519, 5.859, 5.402], [5.155, 7.275, 5.925], [0.322, 10.137, 7.419], [4.943, 7.445, 16.739], [3.446, 0.873, 14.442], [6.736, 7.377, 5.541], [6.969, 8.103, 15.618], [4.384, 8.617, 5.504], [4.37, 9.854, 8.05], [8.842, 5.429, 11.571], [9.903, 3.316, 10.691], [1.378, 5.811, 13.574], [8.979, 3.137, 6.078], [1.808, 7.145, 12.762], [10.008, 3.449, 9.114], [2.867, 5.376, 14.126], [0.377, 9.236, 13.525], [3.752, 2.674, 21.042], [0.844, 3.806, 17.098], [8.995, 1.263, 20.557], [3.754, 1.302, 22.517], [2.005, 3.792, 20.74], [4.001, 0.08, 17.861], [0.253, 2.678, 21.038], [7.31, 2.393, 18.926], [5.569, 1.387, 18.376], [1.569, 9.837, 18.032], [5.5, 1.264, 20.556], [3.75, 6.562, 22.488], [6.066, 0.997, 14.636], [2.164, 2.275, 16.733], [5.081, 10.052, 12.775], [2.007, 9.049, 20.728], [5.43, 6.311, 18.452], [5.442, 2.217, 16.608], [7.252, 4.123, 22.561], [0.166, 6.095, 14.64], [3.749, 4.12, 22.563], [0.255, 7.932, 21.009], [5.5, 5.27, 22.126], [9.001, 3.789, 20.746], [9.678, 9.8, 18.163], [3.758, 9.358, 22.547], [9.005, 0.008, 22.134], [8.877, 6.949, 14.9], [5.5, 3.79, 20.751], [0.254, 4.122, 22.555], [7.255, 7.929, 21.013], [3.404, 8.903, 16.991], [0.252, 6.562, 22.48], [5.498, 6.517, 20.534], [0.301, 2.197, 18.69], [8.886, 5.566, 18.487], [5.51, 9.047, 20.732], [2.005, 6.522, 20.53], [3.508, 7.839, 18.751], [5.055, 7.194, 14.357], [7.25, 1.304, 22.518], [0.256, 9.36, 22.547], [0.254, 1.303, 22.508], [8.866, 1.294, 18.243], [3.756, 7.93, 21.01], [7.25, 6.562, 22.489], [8.953, 3.314, 15.175], [3.812, 5.257, 18.697], [1.914, 5.36, 16.75], [7.668, 5.236, 14.792], [8.996, 6.518, 20.531], [7.259, 9.359, 22.552], [6.958, 5.113, 18.385], [3.833, 2.366, 18.986], [0.704, 0.35, 15.508], [2.004, 5.27, 22.119], [9.322, 4.27, 16.941], [7.25, 2.676, 21.044], [0.473, 7.887, 18.807], [7.967, 8.757, 17.308], [9.002, 5.27, 22.121], [0.405, 5.018, 18.827], [8.905, 6.895, 17.107], [5.507, 0.008, 22.136], [2.008, 1.266, 20.555], [1.645, 1.69, 14.535], [9.005, 9.047, 20.729], [2.008, 0.008, 22.133], [7.14, 0.027, 17.905], [2.274, 1.246, 18.394], [2.09, 6.214, 18.493], [0.481, 3.267, 15.117], [4.782, 9.318, 15.381], [7.089, 7.821, 18.839], [5.33, 4.664, 14.141], [6.053, 2.076, 15.439], [8.823, 1.714, 16.346], [9.582, 8.763, 15.668], [6.557, 4.459, 14.607], [1.836, 8.52, 15.771], [0.408, 9.163, 18.309], [5.527, 7.921, 15.462]]}, "run_times": ["melt and quench of 2 cells with the learned potential PET-MAD, 64 runs (154 atoms): 2,157 to 5,452 s each on 4 vCPUs (AMD EPYC, Intel Xeon).", "r²SCAN relaxation, 128 runs (154 atoms): 102 to 802 s each on 16 vCPUs (AMD EPYC, Intel Xeon).", "HSE06 single point, 4 runs (154 atoms): 323 to 417 s each on 16 vCPUs (AMD EPYC)."]}